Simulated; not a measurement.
{"formula": "Tl3YAc2S6", "space_group": "C2/m", "property": "electric field gradients and quadrupole couplings", "method": {"name": "r²SCAN+rVV10", "program": "dft", "known_error": "In our tests on 74 crystals, 83 quadrupole couplings of various elements lay typically 10% from the measured ones, and within 25% four times in five, though small ones can be far off."}, "notes": ["The gradients are for atoms at rest. Vzz is the tensor's principal value of largest size. A coupling is the size of eQVzz/h, for the isotope's tabulated quadrupole moment Q (Stone, IAEA, INDC(NDS)-0833, 2021). A site's number counts its element's sites in the structure's order.", "Spin–orbit coupling is left out, which can move the gradients at and beside Tl. In our tests it moved some heavy elements' by next to nothing, and Bi's in Bi₂Se₃ by over half.", "We haven't compared a gradient at Tl1, Tl2 and Ac with measurement, so the known error doesn't cover it.", "The remaining notes are on the crystal's structure and ground state.", "The gap in r²SCAN+rVV10 is typically 20 to 30% too narrow, by our tests."], "caution": "Some of these results are doubtful; see the notes after them.", "structure": {"cell": {"a": 7.412, "b": 12.804, "c": 7.758, "beta": 108.44}, "sites": [["Tl", "2a", 0, 0, 0], ["Tl", "4g", 0, 0.3335, 0], ["Y", "2d", 0, 0.5, 0.5], ["Ac", "4h", 0, 0.1667, 0.5], ["S", "4i", 0.2584, 0, 0.7137], ["S", "8j", 0.2253, 0.3441, 0.7074]], "relaxed_in": "r²SCAN+rVV10", "starting_structure": "a calculated one from the Alexandria database"}, "values": {"sites": {"Tl1": {"Vzz_1e21_V_per_m2": -7.76, "asymmetry": 0.88}, "Tl2": {"Vzz_1e21_V_per_m2": -6.04, "asymmetry": 0.1}, "Y": {"Vzz_1e21_V_per_m2": 1.7, "asymmetry": 0.53}, "Ac": {"Vzz_1e21_V_per_m2": 15.4, "asymmetry": 0.19}, "S1": {"Vzz_1e21_V_per_m2": 1.22, "asymmetry": 0.57, "Vzz_axis": "along c", "isotope": "33S", "quadrupole_coupling_size_MHz": 2.05, "highest_NQR_line_MHz": 1.08}, "S2": {"Vzz_1e21_V_per_m2": 1.0, "asymmetry": 0.53, "Vzz_axis": "at 39° to its shortest bond (to Y)", "isotope": "33S", "quadrupole_coupling_size_MHz": 1.67, "highest_NQR_line_MHz": 0.876}}}, "ground_state": {"method": "r²SCAN+rVV10", "program": "dft", "energy_above_hull_meV_per_atom": 44, "magnetic_order": "none"}, "notes_on_the_results": {"notes": ["By Löwdin's projections, S1's p orbital along the axis of Vzz holds 1.55 electrons, and the two across it 1.57 each on average; S2's p orbital along the axis of Vzz holds 1.55 electrons, and the two across it 1.57 each on average. These counts move charge from anions to cations, so they compare only between sites with like neighbours, and to about 0.03 electron. In our tests an imbalance of under 0.2 electron followed the gradient poorly.", "Where the asymmetry is near 1, Vzz's sign and axis say little."]}, "run_times": {"this_property": ["r²SCAN+rVV10 single point with electric field gradients (12 atoms, 5×5×5 k-mesh): 11 s on 16 vCPUs (Intel Xeon).", "r²SCAN+rVV10 single point (12 atoms, 5×5×5 k-mesh): 9 s on 16 vCPUs (AMD EPYC).", "Together these used 5.3 vCPU-minutes."]}}